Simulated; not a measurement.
{"subject": "A step of wet etching: the Si–Ge bond of SiH₂(GeH₃)–GeH₃, attacked in water by H₂O₂, as an oxidant, with 1 further water molecule", "context": "The cluster is a free molecule that stands for one site of SiGe, with no lattice to hold it. The etchant is met in peroxide baths. Clusters and etchants are crossed systematically, so this needn't be a workable etch, and one step's rate isn't a film's etch rate.", "cluster_smiles": "[GeH3][SiH2:1][GeH3:2]", "etchant_smiles": "[OH:3][OH:4]", "numbered_atoms": "1 is the centre, 2 leaves it, and 3 or an atom like it attacks, and parts from 4. Protons on N, O, S and halogens are free to move, so the names are of the starting forms.", "total_charge": 0, "method": {"search": "A learned potential (OrbMol-v2), with a correction for the solvent that we fitted to DFT, searched at random for the complexes, intermediates and saddles, with protons passing directly or by way of the other molecules. It kept only paths on which the named etchant breaks the named bond, though a water may bind the centre too, and which leave the cluster's other bonds whole. So an attack by another of the molecules, on another bond or on a capping group may be faster. Most of that search ran on a quicker network that we taught to copy the potential, which then refined the lowest. A further search sought only a 1,2-shift, in which the oxidant's O binds one end of the bond, and the other end moves on to it as the oxidant splits. All structures are closed shells, so no path by way of radicals, or of the solid's own electrons and holes, was searched.", "structures_and_vibrations": "B3LYP-D4 in PySCF, in a C-PCM continuum of water with SMD's radii (but at least 2 Å for metals), then converged the lowest candidates, followed each saddle downhill to both its ends by relaxations in short steps, and gave the vibrations, by differences of its forces. Its basis is def2-SVP on H to F, and def2-TZVP on heavier atoms without the main groups' f functions, with diffuse functions on N, chalcogens and halogens. Every structure, vibration and energy here is from DFT or beyond. ", "energies": "Final energies are single points by PySCF, in the def2-TZVPD basis with density fitting, in SMD's continuum of water at 25 °C, with SMD18's radii for Br and I and at least 2 Å for each metal. Elements past Kr have def2's scalar-relativistic core potentials, and there is no other relativity, no spin–orbit coupling and no counterpoise correction. The second continuum is C-PCM, with 1.2 times the van der Waals radii (1.32 Å for H, and at least 2.4 Å for metals) and no surface tensions. The values in a vacuum are on the same structures. There most ions with two or more negative charges don't bind their last electrons, which only the basis holds in. CCSD(T) is a composite estimate of its basis limit in a vacuum, with ωB97M-V's solvation energy added: Hartree–Fock in quadruple zeta, MP2's correlation extrapolated from triple and quadruple zeta (both by PySCF), and Psi4's DLPNO-CCSD(T) less its local MP2 in triple zeta, with its normal cut-offs, but for a tight one on pairs and looser ones on triples. The bases are jun-cc-pV(n+d)Z for H, B to F and Al to Cl, cc-pwCVnZ for the d block, and aug-cc-pwCVnZ less its highest diffuse shell for the heavier p block, with core potentials from Cu on. The d block's outer cores and the heavier p block's d shells are correlated, and other cores are frozen. On 14 small reactions of ours, the local approximation was 0.014 eV (0.6% of their mean size) from canonical CCSD(T) on average, and at most 0.04 eV (3%), and bound every complex a little too weakly.", "charges_and_bond_orders": "Charges, Wiberg's bond orders (both in intrinsic atomic orbitals) and frontier levels are ωB97M-V's in SMD. Atoms are numbered by their lines in that point's own structure, and angles are in degrees.", "free_energies": "A free energy adds to each method's energy the zero-point and thermal terms of a rigid rotor and harmonic oscillator, with Grimme's free-rotor entropy for soft modes, at 1 mol/L. Each state is the lowest arrangement that was found for it, with no symmetry number or entropy of conformers, so values are for one bond. Changes of conformer and of hydrogen bonds, the moves of protons away from an intermediate's centre or within the reactants' and products' complexes, and a metal's uptake of water are all taken to be fast.", "barriers_and_rates": "The barrier is the largest rise in free energy along the path, from the separate reactants, their complex, or any intermediate that is reached before that rise's top. B3LYP-D4, with estimated thermal terms, judges which minima off the path are so reached. But where such a minimum seemed deep enough to raise the barrier, and its way in lay within about 30 kJ/mol of that top, ωB97M-V at 25 °C settles it for all methods. Every method's barrier is along the path that is lowest by ωB97M-V, which needn't be its own lowest. Rates are Eyring's, with no tunnelling or recrossing. The continuum is that of pure water at 25 °C at every temperature, which is a rough stand-in for a hot or concentrated bath, and its own entropy is counted in the energy. Bringing molecules together costs a gas's entropy here, so a barrier from the separate reactants probably grows too fast with temperature, by roughly 15 kJ/mol in 100 K, and these rates give no reliable activation energy."}, "known_errors": "These calculations missed their check against measurements, in every method. On 31 measured rates of molecules in water, ωB97M-V's barriers are 13 kJ/mol (17%) off on average, which is over a hundredfold in rate. It orders 49 of 53 clearly different pairs of molecules' rates rightly, but its differences are about as far off as the measured ones are large. Against 19 etch rates of Si, Ge and their compounds, each taken as one site's barrier, it's 27 kJ/mol (30%) off, and orders only 16 of 21 clear pairs rightly, so it doesn't predict selectivities. Its 22 activation energies are 30 kJ/mol (51%) too low on average. No molecule tested an oxidation, fluoride's attack on Si, or any bond of Si or Ge but Si–O, and nothing tested HfO₂, ZrO₂, a low-k film or any III–V compound but AlN. For bonds of Ge, ωB97M-V rightly makes SiGe slower than Si in TMAH, but with a barrier 40 kJ/mol (46%) too high. That of Ge in H₂O₂ is 57 (83%) too high, which wrongly makes it slower than Si there, though it really etches far faster. In our oxidations by peroxides, ωB97M-V is on average 14 kJ/mol (about 12% of the barrier) above CCSD(T) at 100 highest saddles whose O–O is over 1.7 Å, by up to 49, but on average level with it at 292 shorter ones. So a barrier with a long O–O is probably too high, and its choice between two mechanisms with unlike O–O lengths is unreliable. The products' complex is the lowest oxidised form that was found, which may lie further steps beyond the last saddle. In our own tests, three new searches in place of the one, with an earlier and less thorough way of following them up, moved 102 barriers by 4 kJ/mol (6%) on average, 13 of them by over 10, and by at most 26. Converging and vibrating the structures again in a triple-zeta basis on every atom moved 21 smaller cases' barriers by 1.2 kJ/mol (1.4%) on average, and by at most 4. The forces leave out the grid's response. Adding it, on a finer grid, moved 34 structures' free energies by 0.3 kJ/mol on average (0.4% of a typical barrier), and by at most 3.", "separate_reactants": {"about": "The zero of every level is the cluster alone at 1 mol/L, and the etchant together with its waters at 1 mol/L, each in the continuum.", "cluster": {"centre": "Si2", "centre's_charge": 0.28, "centre's_neighbours": [{"atoms": "Si2–Ge3", "group": "GeH₃, which leaves", "length_ang": 2.39, "bond_order": 1.0, "charge": 0.23}, {"atoms": "Si2–Ge1", "group": "GeH₃", "length_ang": 2.391, "bond_order": 1.0, "charge": 0.23, "angle_from_the_leaving_atom": 111}, {"atoms": "Si2–H7", "group": "H", "length_ang": 1.488, "bond_order": 0.96, "charge": -0.12, "angle_from_the_leaving_atom": 110}, {"atoms": "Si2–H8", "group": "H", "length_ang": 1.488, "bond_order": 0.96, "charge": -0.12, "angle_from_the_leaving_atom": 109}], "highest_filled_eV": -9.557, "lowest_empty_eV": 1.316}, "etchant_with_its_waters": {"molecules": "H₂O₂ + H₂O", "highest_filled_eV": -10.835}}, "mechanism": "oxidation in one step", "lowest_path_found": [{"point": "the reactants' complex", "molecules": "Ge₂SiH₈ + H₂O₂ + H₂O", "free_energy_at_25_C_kJ_per_mol": {"ωB97M-V": 27.7, "PBE0-D3(BJ)": 25.8, "r²SCAN-D4": 27.7, "LC-ωPBE-D3(BJ)": 28.7, "CCSD(T)": 29.2, "ωB97M-V in C-PCM": 39.6}, "energy_without_thermal_terms_by_ωB97M-V_kJ_per_mol": -18.9, "centre": "Si2", "centre's_charge": 0.28, "centre's_neighbours": [{"atoms": "Si2–Ge3", "group": "GeH₃, which leaves", "length_ang": 2.391, "bond_order": 1.0, "charge": 0.23}, {"atoms": "Si2–Ge1", "group": "GeH₃", "length_ang": 2.39, "bond_order": 1.0, "charge": 0.24, "angle_from_the_leaving_atom": 114}, {"atoms": "Si2–H10", "group": "H", "length_ang": 1.489, "bond_order": 0.96, "charge": -0.12, "angle_from_the_leaving_atom": 109}, {"atoms": "Si2–H11", "group": "H", "length_ang": 1.489, "bond_order": 0.96, "charge": -0.12, "angle_from_the_leaving_atom": 109}]}, {"point": "saddle 1", "what": "Between the two ends of its descents, Si2–O4 forms, Ge3–O4 forms, Si2–Ge3 breaks and O4–O5 breaks.", "unstable_mode_per_cm": "86i", "that_mode_mostly_changes": ["Si2–O4"], "free_energy_at_25_C_kJ_per_mol": {"ωB97M-V": 139.7, "PBE0-D3(BJ)": 142.2, "r²SCAN-D4": 133.6, "LC-ωPBE-D3(BJ)": 149.7, "CCSD(T)": 151.1, "ωB97M-V in C-PCM": 148.2}, "energy_without_thermal_terms_by_ωB97M-V_kJ_per_mol": 92.4, "centre": "Si2", "centre's_charge": 0.39, "centre's_neighbours": [{"atoms": "Si2–Ge3", "group": "GeH₃, which leaves", "length_ang": 2.398, "bond_order": 0.96, "charge": 0.21}, {"atoms": "Si2–Ge1", "group": "GeH₃", "length_ang": 2.39, "bond_order": 0.98, "charge": 0.21, "angle_from_the_leaving_atom": 117}, {"atoms": "Si2–O4", "group": "O(O)", "length_ang": 2.25, "bond_order": 0.18, "charge": -0.6, "hydrogen_bonds_accepted": 0, "angle_from_the_leaving_atom": 78}, {"atoms": "Si2–H10", "group": "H", "length_ang": 1.486, "bond_order": 0.94, "charge": -0.14, "angle_from_the_leaving_atom": 121}, {"atoms": "Si2–H11", "group": "H", "length_ang": 1.528, "bond_order": 0.84, "charge": -0.23, "angle_from_the_leaving_atom": 97}], "other_changing_bonds": [{"atoms": "Ge3–O4", "length_ang": 2.938, "bond_order": 0.04}, {"atoms": "O4–O5", "length_ang": 1.475, "bond_order": 0.94}]}, {"point": "the products' complex", "molecules": "Ge₂SiH₈O + 2 H₂O", "free_energy_at_25_C_kJ_per_mol": {"ωB97M-V": -398.1, "PBE0-D3(BJ)": -379.5, "r²SCAN-D4": -388.5, "LC-ωPBE-D3(BJ)": -391.7, "CCSD(T)": -404.2, "ωB97M-V in C-PCM": -389.7}, "energy_without_thermal_terms_by_ωB97M-V_kJ_per_mol": -447.2, "centre": "Si2", "centre's_charge": 0.88, "centre's_neighbours": [{"atoms": "Si2–Ge3", "group": "GeH₃(O), which leaves", "length_ang": 3.184, "bond_order": 0, "charge": 0.82}, {"atoms": "Si2–Ge1", "group": "GeH₃", "length_ang": 2.393, "bond_order": 0.95, "charge": 0.17}, {"atoms": "Si2–O5", "group": "O(Ge)", "length_ang": 1.655, "bond_order": 0.75, "charge": -0.96, "hydrogen_bonds_accepted": 1}, {"atoms": "Si2–H10", "group": "H", "length_ang": 1.489, "bond_order": 0.91, "charge": -0.17}, {"atoms": "Si2–H11", "group": "H", "length_ang": 1.484, "bond_order": 0.92, "charge": -0.15}], "imaginary_modes_counted_as_real_per_cm": ["13i"]}], "barrier": {"at_25_C_kJ_per_mol": {"ωB97M-V": 139.7, "PBE0-D3(BJ)": 142.2, "r²SCAN-D4": 133.6, "LC-ωPBE-D3(BJ)": 149.7, "CCSD(T)": 151.1, "ωB97M-V in C-PCM": 148.2}, "range_over_the_methods_kJ_per_mol": 17.5, "that_range_as_percent_of_ωB97M-V's_barrier": 13, "by_ωB97M-V_it_runs": "from the separate reactants to saddle 1", "its_parts_by_ωB97M-V_kJ_per_mol": {"energy_in_a_vacuum": 129.6, "the_continuum": -37.2, "zero_point_energy": 2.0, "thermal_enthalpy": -0.6, "minus_T_times_entropy": 46.0}, "the_same_rise_by_the_structures'_B3LYP-D4_kJ_per_mol": 146.6}, "rates": [{"celsius": 25, "barrier_by_ωB97M-V_kJ_per_mol": 139.7, "log10_of_the_rate_per_second_with_1_mol_per_L_of_etchant": {"ωB97M-V": -11.7, "PBE0-D3(BJ)": -12.1, "r²SCAN-D4": -10.6, "LC-ωPBE-D3(BJ)": -13.4, "CCSD(T)": -13.7, "ωB97M-V in C-PCM": -13.2}, "log10_of_the_dilute_rate_constant_from_the_separate_reactants_by_ωB97M-V_L_per_mol_s": -11.7}, {"celsius": 80, "barrier_by_ωB97M-V_kJ_per_mol": 148.8, "log10_of_the_rate_per_second_with_1_mol_per_L_of_etchant": {"ωB97M-V": -9.1, "PBE0-D3(BJ)": -9.5, "r²SCAN-D4": -8.2, "LC-ωPBE-D3(BJ)": -10.6, "CCSD(T)": -10.8, "ωB97M-V in C-PCM": -10.4}}], "another_path": {"mechanism": "oxidation in several steps", "points": ["the reactants' complex", {"point": "saddle 2", "what": "Between the two ends of its descents, Si2–O4 forms.", "unstable_mode_per_cm": "83i", "that_mode_mostly_changes": ["Si2–O4"], "free_energy_at_25_C_kJ_per_mol": {"ωB97M-V": 144.1, "PBE0-D3(BJ)": 146.5, "r²SCAN-D4": 137.7, "LC-ωPBE-D3(BJ)": 153.8, "CCSD(T)": 156.4, "ωB97M-V in C-PCM": 154.1}, "energy_without_thermal_terms_by_ωB97M-V_kJ_per_mol": 91.4, "centre": "Si2", "centre's_charge": 0.39, "centre's_neighbours": [{"atoms": "Si2–Ge3", "group": "GeH₃, which leaves", "length_ang": 2.398, "bond_order": 0.96, "charge": 0.21}, {"atoms": "Si2–Ge1", "group": "GeH₃", "length_ang": 2.393, "bond_order": 0.98, "charge": 0.2, "angle_from_the_leaving_atom": 117}, {"atoms": "Si2–O4", "group": "O(O)", "length_ang": 2.228, "bond_order": 0.19, "charge": -0.6, "hydrogen_bonds_accepted": 0, "angle_from_the_leaving_atom": 79}, {"atoms": "Si2–H10", "group": "H", "length_ang": 1.529, "bond_order": 0.84, "charge": -0.23, "angle_from_the_leaving_atom": 96}, {"atoms": "Si2–H11", "group": "H", "length_ang": 1.487, "bond_order": 0.93, "charge": -0.14, "angle_from_the_leaving_atom": 121}]}, {"point": "intermediate 1", "what": "an adduct", "molecules": "Ge₂SiH₁₀O₂ + H₂O", "free_energy_at_25_C_kJ_per_mol": {"ωB97M-V": 130.5, "PBE0-D3(BJ)": 128.2, "r²SCAN-D4": 118.0, "LC-ωPBE-D3(BJ)": 140.8, "CCSD(T)": 140.5, "ωB97M-V in C-PCM": 138.4}, "energy_without_thermal_terms_by_ωB97M-V_kJ_per_mol": 84.8, "centre": "Si2", "centre's_charge": 0.55, "centre's_neighbours": [{"atoms": "Si2–Ge3", "group": "GeH₃, which leaves", "length_ang": 2.396, "bond_order": 0.95, "charge": 0.17}, {"atoms": "Si2–Ge1", "group": "GeH₃", "length_ang": 2.514, "bond_order": 0.78, "charge": 0.03, "angle_from_the_leaving_atom": 94}, {"atoms": "Si2–O5", "group": "O(O)", "length_ang": 1.951, "bond_order": 0.34, "charge": -0.56, "hydrogen_bonds_accepted": 0, "angle_from_the_leaving_atom": 94}, {"atoms": "Si2–H10", "group": "H", "length_ang": 1.491, "bond_order": 0.9, "charge": -0.17, "angle_from_the_leaving_atom": 117}, {"atoms": "Si2–H11", "group": "H", "length_ang": 1.498, "bond_order": 0.88, "charge": -0.17, "angle_from_the_leaving_atom": 120}]}, {"point": "saddle 3", "what": "Between the two ends of its descents, Ge3–O4 forms, Si2–Ge3 breaks and O4–O5 breaks.", "unstable_mode_per_cm": "59i", "that_mode_mostly_changes": ["Ge3–O4", "Si2–O4", "O4–O5"], "free_energy_at_25_C_kJ_per_mol": {"ωB97M-V": 139.2, "PBE0-D3(BJ)": 136.4, "r²SCAN-D4": 120.3, "LC-ωPBE-D3(BJ)": 153.2, "CCSD(T)": 149.2, "ωB97M-V in C-PCM": 146.0}, "energy_without_thermal_terms_by_ωB97M-V_kJ_per_mol": 89.7, "centre": "Si2", "centre's_charge": 0.49, "centre's_neighbours": [{"atoms": "Si2–Ge3", "group": "GeH₃, which leaves", "length_ang": 2.435, "bond_order": 0.87, "charge": 0.18}, {"atoms": "Si2–Ge1", "group": "GeH₃", "length_ang": 2.397, "bond_order": 0.96, "charge": 0.18, "angle_from_the_leaving_atom": 118}, {"atoms": "Si2–O4", "group": "O(O)", "length_ang": 1.925, "bond_order": 0.35, "charge": -0.55, "hydrogen_bonds_accepted": 0, "angle_from_the_leaving_atom": 79}, {"atoms": "Si2–H10", "group": "H", "length_ang": 1.495, "bond_order": 0.91, "charge": -0.17, "angle_from_the_leaving_atom": 126}, {"atoms": "Si2–H11", "group": "H", "length_ang": 1.549, "bond_order": 0.78, "charge": -0.26, "angle_from_the_leaving_atom": 89}], "other_changing_bonds": [{"atoms": "Ge3–O4", "length_ang": 2.789, "bond_order": 0.08}, {"atoms": "O4–O5", "length_ang": 1.515, "bond_order": 0.89}]}, "the products' complex"], "barrier_at_25_C_kJ_per_mol": {"ωB97M-V": 144.1, "PBE0-D3(BJ)": 146.5, "r²SCAN-D4": 137.7, "LC-ωPBE-D3(BJ)": 153.8, "CCSD(T)": 156.4, "ωB97M-V in C-PCM": 154.1}}, "net_reaction": {"about": "That bond's reaction with the neutral reagent, between separate molecules in the continuum with no explicit water, each at 1 mol/L but for water, which is pure. The path's own products may differ from these, as by taking up water. Against eight measured equilibria, ωB97M-V's net reactions are 28 kJ/mol (109%) too favourable for the four in which HF replaces a borate's OH, and 6 (47%) off on average for the rest.", "smiles": "OO + [GeH3][SiH2][GeH3] >> O + [GeH3][O][SiH2][GeH3]", "free_energy_at_25_C_kJ_per_mol": {"ωB97M-V": -418.2, "PBE0-D3(BJ)": -396.6, "r²SCAN-D4": -407.6, "LC-ωPBE-D3(BJ)": -411.7, "CCSD(T)": -424.5, "ωB97M-V in C-PCM": -415.4}, "energy_without_thermal_terms_by_ωB97M-V_kJ_per_mol": -431.8}, "other_saddles_or_held_points": {"about": "These are the structures' own B3LYP-D4 energies, with no thermal terms, above the reactants' complex. None is on the paths above.", "list": [{"between": ["the reactants' complex", "the products' complex"], "is_a_saddle": true, "energy_kJ_per_mol": 113.5, "changing_bonds_ang": ["Si–Ge 2.43", "Si–O 1.97", "Ge–O 2.76", "O–O 1.53"]}]}, "starts_in_the_search": 15817, "series": ["Si–GeH₃, with H or GeH₃ on the centre, in which what changes is the number of GeH₃ groups on the centre", "Si(GeH₃)–GeH₃, with H or OH on the centre, in which what changes is the number of OH groups on the centre", "Si(GeH₃)–GeH₃, with H or F on the centre, in which what changes is the number of F groups on the centre", "MH₂ with two M′H₃ groups, one of which leaves, in which what changes is the elements M and M′", "SiH₂(GeH₃)–GeH₃ with each etchant"], "structures_ang": {"the separate cluster": ["Ge -1.961 -0.333 0.190", "Si 0.163 0.576 0.803", "Ge 1.845 -0.081 -0.761", "H -2.370 0.162 -1.212", "H -1.897 -1.874 0.157", "H -3.062 0.081 1.189", "H 0.534 0.108 2.167", "H 0.075 2.062 0.844", "H 1.973 -1.617 -0.805", "H 3.225 0.506 -0.394", "H 1.476 0.410 -2.177"], "the reactants' complex": ["Ge -0.233 -0.441 -2.000", "Si 0.688 1.669 -1.355", "Ge 0.907 1.933 1.011", "O -1.874 -0.960 1.531", "O -2.460 -2.064 0.816", "O 0.681 -1.833 1.605", "H -1.692 -0.569 -1.512", "H 0.578 -1.616 -1.416", "H -0.240 -0.588 -3.537", "H 2.028 1.823 -1.984", "H -0.186 2.750 -1.888", "H 1.963 0.957 1.571", "H -0.429 1.670 1.731", "H 1.365 3.368 1.350", "H -0.918 -1.235 1.595", "H -2.382 -1.781 -0.115", "H 1.273 -1.132 1.924", "H 0.931 -1.950 0.674"], "saddle 1": ["Ge -1.787 0.248 -1.873", "Si -1.194 1.046 0.300", "Ge 0.674 2.541 0.449", "O 0.539 -0.385 0.218", "O 0.103 -1.785 0.375", "O 2.093 -3.016 1.198", "H -3.320 0.144 -2.070", "H -1.202 -1.145 -2.217", "H -1.275 1.219 -2.965", "H -1.570 0.191 1.456", "H -2.284 2.110 0.432", "H 0.338 3.847 -0.313", "H 0.945 2.948 1.919", "H 2.013 2.025 -0.122", "H -0.106 -2.105 -0.527", "H 0.963 -2.321 0.721", "H 2.910 -2.618 0.853", "H 2.160 -2.944 2.165"], "the products' complex": ["Ge 2.223 0.692 0.792", "Si -0.114 0.978 1.216", "Ge -1.023 -2.072 1.145", "O 0.375 1.521 -2.783", "O -0.987 -0.308 0.646", "O -1.860 0.085 -1.946", "H 2.497 0.483 -0.714", "H 2.776 -0.540 1.540", "H 3.024 1.928 1.252", "H -0.338 1.134 2.679", "H -0.626 2.188 0.526", "H -0.997 -2.082 2.680", "H -2.335 -2.591 0.550", "H 0.222 -2.720 0.526", "H 1.095 1.207 -2.214", "H -1.918 -0.781 -2.378", "H -0.408 0.992 -2.502", "H -1.605 -0.113 -1.016"], "saddle 2": ["Ge 0.659 0.536 1.733", "Si -1.089 -0.832 0.840", "Ge -2.904 0.290 -0.255", "O -0.185 -0.418 -1.154", "O 1.103 -1.119 -1.321", "O 2.753 0.726 -1.405", "H 0.889 1.825 0.906", "H 0.383 0.986 3.190", "H 2.021 -0.202 1.755", "H -1.836 -1.130 2.140", "H -0.729 -2.227 0.473", "H -3.969 -0.724 -0.739", "H -2.541 1.169 -1.472", "H -3.614 1.214 0.766", "H 1.057 -1.549 -2.198", "H 1.847 -0.347 -1.368", "H 2.507 1.370 -0.717", "H 3.649 0.431 -1.173"], "intermediate 1": ["Ge -2.478 -1.674 1.477", "Si -1.029 0.119 0.474", "Ge 0.814 -1.368 0.110", "O 0.349 1.671 -1.476", "O -0.045 1.716 -0.063", "O 2.764 1.939 -1.510", "H -1.949 -2.355 2.784", "H -3.901 -1.180 1.909", "H -2.810 -2.900 0.562", "H -1.959 0.327 -0.673", "H -1.083 0.949 1.719", "H 1.275 -1.983 1.454", "H 0.393 -2.561 -0.783", "H 2.077 -0.749 -0.543", "H 1.465 1.824 -1.494", "H -0.088 2.443 -1.886", "H 3.054 2.659 -0.923", "H 3.147 1.124 -1.138"], "saddle 3": ["Ge 0.781 0.282 1.959", "Si -0.810 -1.008 0.713", "Ge -2.755 0.132 -0.205", "O -0.163 -0.489 -1.023", "O 1.240 -0.969 -1.333", "O 2.534 1.094 -1.658", "H 0.068 1.441 2.704", "H 1.464 -0.562 3.068", "H 1.933 0.942 1.158", "H -0.413 -2.420 0.425", "H -1.632 -1.345 1.982", "H -3.886 -0.906 -0.431", "H -2.677 0.971 -1.503", "H -3.277 1.087 0.901", "H 1.146 -1.449 -2.179", "H 1.810 -0.058 -1.512", "H 2.096 1.710 -2.271", "H 2.543 1.547 -0.796"]}, "run_times": ["search by a learned potential (OrbMol-v2) plus a model of solvation, 4 runs (7 to 18 atoms): 15 to 1,347 s each on 16 vCPUs (AMD EPYC, Intel Xeon).", "convergence of saddles, with the descents to their ends, by B3LYP-D4 in C-PCM water, in PySCF, 5 runs (18 atoms): 374 to 989 s each on 8 vCPUs (AMD EPYC, Intel Xeon).", "relaxation of the lowest candidates by B3LYP-D4 in C-PCM water, in PySCF, 3 runs (18 atoms): 253 to 314 s each on 8 vCPUs (AMD EPYC).", "search by a learned potential (OrbMol-v2) plus a model of solvation, 2 runs (18 atoms): 233 to 282 s each on 32 vCPUs (AMD EPYC).", "vibrations by B3LYP-D4 in C-PCM water, in PySCF, 8 runs (18 atoms): 216 to 323 s each on 16 vCPUs (AMD EPYC, Intel Xeon).", "def2-TZVPD single points in PySCF, in four functionals in SMD water, and in ωB97M-V also in C-PCM and a vacuum, 14 runs (3 to 18 atoms): 18 to 457 s each on 4 vCPUs (AMD EPYC, Intel Xeon).", "relaxation of the lowest candidates by B3LYP-D4 in C-PCM water, in PySCF, 5 runs (3 to 12 atoms): 17 to 137 s each on 4 vCPUs (AMD EPYC).", "vibrations by B3LYP-D4 in C-PCM water, in PySCF, 5 runs (3 to 12 atoms): 7 to 320 s each on 4 vCPUs (AMD EPYC).", "search by a learned potential (OrbMol-v2) plus a model of solvation, 3 runs (3 to 7 atoms): 10 to 306 s each on 4 vCPUs (AMD EPYC)."]}